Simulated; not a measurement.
{"formula": "CoNiPd2", "space_group": "P4/mmm", "property": "orbital make-up of the electronic states", "method": {"name": "r²SCAN, with Löwdin's projections of the states", "program": "our DFT code", "known_error": "In our tests on 61 crystals, our DFT code and VASP agreed within 0.05 eV on a centre and 1 point on a share nine times in ten, but another choice of orbitals often changes a share by 10 to 60% of itself, and typically moves a centre by 0.1 eV, or by 0.3 for an early metal's d and 0.7 for a metal's p."}, "notes": ["Our DFT code projects the states on free atoms' orbitals, made orthogonal by Löwdin's method, and our own script averages over energy, so counts and shares are approximate.", "A shell's centre is the mean energy of the middle 80% of its filled states, over all its element's atoms, and its marks are the means around their 10% and 90% points. Its count includes its share of the bonds, so a formally empty shell has one too.", "Energies are from the Fermi level, and states are counted down to −12 eV. A shell may have gaps between its marks, so its centre is a mean and needn't be a level. Weight in a distant band can pull a mark far out, and the centre too.", "Densities of states are of both spins, and are converged to about 5%, except beside narrow peaks and in dips. Those at the Fermi level are averaged over about 0.1 eV, so beside a steep edge they take in its tail.", "The rest of the states lies in shells that aren't named, such as most elements' outer s, or in no orbital, as between the atoms. Most metals' empty p shells aren't projected on, so their neighbours' counts and shares take in part of that weight.", "The remaining notes are on the crystal's structure and ground state.", "r²SCAN puts the magnetic metals Cr, Fe and Co too low in energy beside many of their compounds, so one that has been made can seem unstable, most of all where that element is among its competing phases.", "r²SCAN can give a metal moments that are too large, or that the real one lacks, and can choose the wrong order."], "structure": {"cell": {"a": 2.66, "c": 7.338}, "sites": [["Co", "1a", 0, 0, 0], ["Ni", "1b", 0, 0, 0.5], ["Pd", "2h", 0.5, 0.5, 0.2509]], "relaxed_in": "r²SCAN", "starting_structure": "a calculated one from the Alexandria database"}, "values": {"filled_shells": {"Co 3d": {"electrons_per_atom": 7.6, "centre_eV": -2.68, "lower_mark_eV": -4.9, "upper_mark_eV": -0.6}, "Ni 3d": {"electrons_per_atom": 8.8, "centre_eV": -1.89, "lower_mark_eV": -4.0, "upper_mark_eV": -0.5}, "Pd 4d": {"electrons_per_atom": 9.3, "centre_eV": -3.39, "lower_mark_eV": -5.4, "upper_mark_eV": -1.2}}, "states_at_the_fermi_level_per_eV_per_atom": 1.2, "mean_states_per_eV_per_atom_in_ranges_from_the_fermi_level": {"−1.5 to 0 eV": 1.53, "−0.3 to 0 eV": 1.09, "0 to 0.3 eV": 1.08, "0 to 1.5 eV": 0.75}, "shares_at_the_fermi_level_percent": {"Ni 3d": 43, "Co 3d": 25, "Pd 4d": 22, "the rest": 9}, "states_at_the_fermi_level_per_eV_per_atom_of_its_element": {"Co 3d": 1.19, "Ni 3d": 2.07, "Pd 4d": 0.54}}, "ground_state": {"method": "r²SCAN", "program": "our DFT code", "energy_above_hull_meV_per_atom": 74, "magnetic_order": "ferromagnetic"}, "notes_on_the_results": {"notes": ["Within 1.5 eV of the Fermi level the density of states, per eV and atom and averaged over about 0.1 eV, is highest (2.31) at −1.35 eV. Within 1.5 eV of the Fermi level it is lowest (0.29) at the upper end of that range."]}, "run_times": {"this_property": ["Our DFT code, r²SCAN single point with density of states (4 atoms, 845 k-points, 5,625-point k-mesh for the density of states, spin-polarised): 75 s on 4 vCPUs (AMD EPYC)."]}}